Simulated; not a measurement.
{"formula": "Zr2FeSi2", "space_group": "Immm", "property": "orbital make-up of the electronic states", "method": {"name": "r²SCAN, with Löwdin's projections of the states", "program": "our DFT code", "known_error": "In our tests on 61 crystals, our DFT code and VASP agreed within 0.05 eV on a centre and 1 point on a share nine times in ten, but another choice of orbitals often changes a share by 10 to 60% of itself, and typically moves a centre by 0.1 eV, or by 0.3 for an early metal's d and 0.7 for a metal's p."}, "notes": ["Our DFT code projects the states on free atoms' orbitals, made orthogonal by Löwdin's method, and our own script averages over energy, so counts and shares are approximate.", "A shell's centre is the mean energy of the middle 80% of its filled states, over all its element's atoms, and its marks are the means around their 10% and 90% points. Its count includes its share of the bonds, so a formally empty shell has one too.", "Energies are from the Fermi level, and states are counted down to −12 eV, or −17 for Zr 4d and Si 3p. A shell may have gaps between its marks, so its centre is a mean and needn't be a level. Weight in a distant band can pull a mark far out, and the centre too.", "Densities of states are of both spins, and are converged to about 5%, except beside narrow peaks and in dips. Those at the Fermi level are averaged over about 0.1 eV, so beside a steep edge they take in its tail.", "The rest of the states lies in shells that aren't named, such as most elements' outer s, or in no orbital, as between the atoms. Most metals' empty p shells aren't projected on, so their neighbours' counts and shares take in part of that weight.", "The remaining notes are on the crystal's structure and ground state.", "r²SCAN puts the magnetic metals Cr, Fe and Co too low in energy beside many of their compounds, so one that has been made can seem unstable, most of all where that element is among its competing phases.", "r²SCAN can give a metal moments that are too large, or that the real one lacks, and can choose the wrong order."], "caution": "The crystal's structure or ground state is in some doubt; see the notes after the results.", "values": {"filled_shells": {"Zr 4d": {"electrons_per_atom": 3.2, "centre_eV": -2.03, "lower_mark_eV": -5.9, "upper_mark_eV": -0.5}, "Fe 3d": {"electrons_per_atom": 6.8, "centre_eV": -2.45, "lower_mark_eV": -4.1, "upper_mark_eV": -0.6}, "Si 3p": {"electrons_per_atom": 3.0, "centre_eV": -3.42, "lower_mark_eV": -6.8, "upper_mark_eV": -1.3}}, "states_at_the_fermi_level_per_eV_per_atom": 0.52, "mean_states_per_eV_per_atom_in_ranges_from_the_fermi_level": {"−1.5 to 0 eV": 0.81, "−0.3 to 0 eV": 0.5, "0 to 0.3 eV": 0.54, "0 to 1.5 eV": 0.55}, "shares_at_the_fermi_level_percent": {"Zr 4d": 47, "Fe 3d": 38, "Si 3p": 9, "the rest": 6}, "states_at_the_fermi_level_per_eV_per_atom_of_its_element": {"Zr 4d": 0.61, "Fe 3d": 0.98, "Si 3p": 0.11}}, "structure": {"cell": {"a": 3.787, "b": 5.274, "c": 8.156}, "sites": [["Zr", "4i", 0, 0, 0.294], ["Fe", "2b", 0, 0.5, 0.5], ["Si", "4g", 0, 0.2676, 0]], "relaxed_in": "r²SCAN", "starting_structure": "a calculated one from the Alexandria database"}, "ground_state": {"method": "r²SCAN", "program": "our DFT code", "energy_above_hull_meV_per_atom": 29, "magnetic_order": "antiferromagnetic"}, "notes_on_the_results": {"notes": ["Within 1.5 eV of the Fermi level the density of states, per eV and atom and averaged over about 0.1 eV, is highest (1.05) at −0.85 eV. Within 1.5 eV of the Fermi level it is lowest (0.33) at +0.45 eV.", "The remaining notes are on the crystal's structure and ground state.", "Another structure of this formula, one built by analogy with a form of Zr₂CoSi₂, in space group C2/m, lies 16 meV per atom below the crystal."]}, "run_times": {"this_property": ["Our DFT code, r²SCAN single point with density of states (10 atoms, 294 k-points, 2,156-point k-mesh for the density of states, spin-polarised): 29 s on 16 vCPUs (AMD EPYC)."]}}